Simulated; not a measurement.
{"series": "Fluorite oxides with 4 Y on cation sites and 2 anion vacancies, in a cell of 32 formula units, as a (001) film at +2% strain", "what_changes": "the host", "about": "These values are gathered from the members' own records, and the series may have further members that aren't given here. A pair of members is compared in the methods that have both. The methods disagree on it if two put it in opposite orders, each by more than any stated margin, and it's otherwise too close to tell if one is within that margin. Signs are counted likewise. A percentage is null where the mean size is within the margin. Agreement between methods doesn't show that they're right.", "quantities": [{"quantity": "the monoclinic (P2₁/c) phase's energy over that of the polar phase in the film's named orientation, in meV per formula unit", "methods_and_checks": ["DFT, from structures that the learned potential PET-MAD proposed. Each semilocal functional has its own relaxations, and any other method is a single point on those of r²SCAN+rVV10. A film is a bulk cell, strained from its own composition's stress-free polar phase. This phase takes its lowest orientation on that plane in r²SCAN+rVV10, while the polar one that it's set against isn't turned. The other methods mostly keep that orientation, which needn't be their lowest. The nearest checks against measurements follow, for r²SCAN+rVV10. The tetragonal phase's energy over the monoclinic's at 0 K, against the heats of that change in hot HfO2 and ZrO2: 28% too high on 2 values (mark 30%); the change is 98% off. This missed our marks. Whether the dopants with which one lab found a high remanent polarisation (Y, La, Sr, Ba, Nd, Sm and Er) favour polar over monoclinic HfO2, at 6.25%, more than those with a low one (Al, Ga, In, Mg, Co and Ni): 42 of 42 pairs go the right way. This met our marks. The order within either group wasn't tested. Which way HfO2's phases move with more Y, Sr, Ba, Mg or Ce, against experiment: 5 of 6 go the right way. This met our marks. The wrong one is Mg's."], "members": [{"member": "Hf0.5Zr0.5O2", "note": "The polar phase isn't kept in r²SCAN.", "PBEsol": -58.8, "LDA": -46.9, "HSE06": -67.8}, {"member": "HfO2", "note": "The polar phase isn't kept in r²SCAN.", "PBEsol": -63.5, "LDA": -53.1, "HSE06": -65.9}, {"member": "ZrO2", "note": "Its own record lists a doubt. Of two searches for the stress-free polar phase, before any neutral vacancy was added, the less distorted cell was kept, which lay 15% of the way to another phase or variant. The other, at 28%, was 20 meV per formula unit lower in r²SCAN+rVV10.", "r²SCAN": -72.6, "PBEsol": -72.4, "LDA": -62.1, "HSE06": -87.5}]}, {"quantity": "the tetragonal (P4₂/nmc) phase's energy over that of the polar phase in the film's named orientation, in meV per formula unit", "methods_and_checks": ["DFT, from structures that the learned potential PET-MAD proposed. Each semilocal functional has its own relaxations, and any other method is a single point on those of r²SCAN+rVV10. A film is a bulk cell, strained from its own composition's stress-free polar phase. This phase takes its lowest orientation on that plane in r²SCAN+rVV10, while the polar one that it's set against isn't turned. The other methods mostly keep that orientation, which needn't be their lowest. The nearest checks against measurements follow, for r²SCAN+rVV10. The tetragonal phase's energy over the monoclinic's at 0 K, against the heats of that change in hot HfO2 and ZrO2: 28% too high on 2 values (mark 30%); the change is 98% off. This missed our marks. Whether the dopants with which one lab found a high remanent polarisation (Y, La, Sr, Ba, Nd, Sm and Er) favour polar over monoclinic HfO2, at 6.25%, more than those with a low one (Al, Ga, In, Mg, Co and Ni): 42 of 42 pairs go the right way. This met our marks. The order within either group wasn't tested. Which way HfO2's phases move with more Y, Sr, Ba, Mg or Ce, against experiment: 5 of 6 go the right way. This met our marks. The wrong one is Mg's."], "members": [{"member": "Hf0.5Zr0.5O2", "note": "The polar phase isn't kept in r²SCAN. Its own record lists a doubt. The cell that is listed as tetragonal is so only on average. It has distorted with the cell's own period, and only 38% of the Hf and Zr that could have eight bonds keep them. An undistorted tetragonal phase would lie higher.", "PBEsol": 12.0, "LDA": 8.3, "HSE06": 12.4}, {"member": "HfO2", "note": "The polar phase isn't kept in r²SCAN. Its own record lists a doubt. The cell that is listed as tetragonal is so only on average. It has distorted with the cell's own period, and only 0% of the Hf and Zr that could have eight bonds keep them. An undistorted tetragonal phase would lie higher.", "PBEsol": -4.0, "LDA": -3.2, "HSE06": -4.5}, {"member": "ZrO2", "note": "Its own record lists a doubt. Of two searches for the stress-free polar phase, before any neutral vacancy was added, the less distorted cell was kept, which lay 15% of the way to another phase or variant. The other, at 28%, was 20 meV per formula unit lower in r²SCAN+rVV10. The cell that is listed as tetragonal is so only on average. It has distorted with the cell's own period, and only 14% of the Hf and Zr that could have eight bonds keep them. An undistorted tetragonal phase would lie higher.", "r²SCAN": -17.4, "PBEsol": -17.2, "LDA": -21.9, "HSE06": -18.4}]}, {"quantity": "the best-oriented polar phase's energy over that of the polar phase in the film's named orientation, in meV per formula unit", "methods_and_checks": ["DFT, from structures that the learned potential PET-MAD proposed. Each semilocal functional has its own relaxations, and any other method is a single point on those of r²SCAN+rVV10. A film is a bulk cell, strained from its own composition's stress-free polar phase. This phase takes its lowest orientation on that plane in r²SCAN+rVV10, while the polar one that it's set against isn't turned. The other methods mostly keep that orientation, which needn't be their lowest. The nearest checks against measurements follow, for r²SCAN+rVV10. The tetragonal phase's energy over the monoclinic's at 0 K, against the heats of that change in hot HfO2 and ZrO2: 28% too high on 2 values (mark 30%); the change is 98% off. This missed our marks. Whether the dopants with which one lab found a high remanent polarisation (Y, La, Sr, Ba, Nd, Sm and Er) favour polar over monoclinic HfO2, at 6.25%, more than those with a low one (Al, Ga, In, Mg, Co and Ni): 42 of 42 pairs go the right way. This met our marks. The order within either group wasn't tested. Which way HfO2's phases move with more Y, Sr, Ba, Mg or Ce, against experiment: 5 of 6 go the right way. This met our marks. The wrong one is Mg's."], "members": [{"member": "Hf0.5Zr0.5O2", "note": "The polar phase isn't kept in r²SCAN.", "r²SCAN+rVV10": -16.2, "PBEsol": -15.1, "LDA": -15.2, "HSE06": -14.3}, {"member": "HfO2", "note": "The polar phase isn't kept in r²SCAN.", "r²SCAN+rVV10": -17.0, "PBEsol": -15.7, "LDA": -16.2, "HSE06": -12.5}, {"member": "ZrO2", "note": "Its own record lists a doubt. Of two searches for the stress-free polar phase, before any neutral vacancy was added, the less distorted cell was kept, which lay 15% of the way to another phase or variant. The other, at 28%, was 20 meV per formula unit lower in r²SCAN+rVV10.", "r²SCAN+rVV10": -16.4, "r²SCAN": -16.1, "PBEsol": -15.3, "LDA": -15.4, "HSE06": -16.7}], "agreement": {"margin": 2.0, "all methods": {"on_each_member's_sign": {"agree": 3, "disagree": 0}, "on_each_pair's_order": {"agree": 0, "disagree": 0, "too_close_to_tell": 3}}, "PBEsol against r²SCAN+rVV10": {"on_each_member's_sign": {"agree": 3, "disagree": 0}, "on_each_pair's_order": {"agree": 0, "disagree": 0, "too_close_to_tell": 3}, "mean_difference": 1.17, "mean_absolute_difference_as_percent_of_the_mean_size": 7.1, "mean_absolute_difference_in_changes_between_members_as_percent_of_their_mean_size": null}, "LDA against r²SCAN+rVV10": {"on_each_member's_sign": {"agree": 3, "disagree": 0}, "on_each_pair's_order": {"agree": 0, "disagree": 0, "too_close_to_tell": 3}, "mean_difference": 0.933, "mean_absolute_difference_as_percent_of_the_mean_size": 5.6, "mean_absolute_difference_in_changes_between_members_as_percent_of_their_mean_size": null}, "HSE06 against r²SCAN+rVV10": {"on_each_member's_sign": {"agree": 3, "disagree": 0}, "on_each_pair's_order": {"agree": 0, "disagree": 0, "too_close_to_tell": 3}, "mean_difference": 2.03, "mean_absolute_difference_as_percent_of_the_mean_size": 13.5, "mean_absolute_difference_in_changes_between_members_as_percent_of_their_mean_size": null}}}, {"quantity": "the polar phase's gap, in eV", "methods_and_checks": ["DFT, from structures that the learned potential PET-MAD proposed. Each semilocal functional has its own relaxations, and any other method is a single point on those of r²SCAN+rVV10. A film is a bulk cell, strained from its own composition's stress-free polar phase. The gap counts a defect's level. The nearest checks against measurements follow. The HSE06 gap, against a film of Hf0.5Zr0.5O2: 6% too high on 1 value (mark 10%). This met our marks."], "members": [{"member": "Hf0.5Zr0.5O2", "note": "The polar phase isn't kept in r²SCAN.", "r²SCAN+rVV10": 4.12, "PBEsol": 3.69, "LDA": 3.66, "HSE06": 5.24}, {"member": "HfO2", "note": "The polar phase isn't kept in r²SCAN.", "r²SCAN+rVV10": 4.23, "PBEsol": 3.8, "LDA": 3.75, "HSE06": 5.37}, {"member": "ZrO2", "note": "Its own record lists a doubt. Of two searches for the stress-free polar phase, before any neutral vacancy was added, the less distorted cell was kept, which lay 15% of the way to another phase or variant. The other, at 28%, was 20 meV per formula unit lower in r²SCAN+rVV10.", "r²SCAN+rVV10": 3.83, "r²SCAN": 3.9, "PBEsol": 3.43, "LDA": 3.38, "HSE06": 4.93}], "agreement": {"margin": 0.03, "all methods": {"on_each_member's_sign": {"agree": 3, "disagree": 0}, "on_each_pair's_order": {"agree": 3, "disagree": 0}}, "PBEsol against r²SCAN+rVV10": {"on_each_member's_sign": {"agree": 3, "disagree": 0}, "on_each_pair's_order": {"agree": 3, "disagree": 0}, "mean_difference": -0.42, "mean_absolute_difference_as_percent_of_the_mean_size": 10.3, "mean_absolute_difference_in_changes_between_members_as_percent_of_their_mean_size": 7.5}, "LDA against r²SCAN+rVV10": {"on_each_member's_sign": {"agree": 3, "disagree": 0}, "on_each_pair's_order": {"agree": 3, "disagree": 0}, "mean_difference": -0.463, "mean_absolute_difference_as_percent_of_the_mean_size": 11.4, "mean_absolute_difference_in_changes_between_members_as_percent_of_their_mean_size": 7.5}, "HSE06 against r²SCAN+rVV10": {"on_each_member's_sign": {"agree": 3, "disagree": 0}, "on_each_pair's_order": {"agree": 3, "disagree": 0}, "mean_difference": 1.12, "mean_absolute_difference_as_percent_of_the_mean_size": 27.6, "mean_absolute_difference_in_changes_between_members_as_percent_of_their_mean_size": 10.0}}}, {"quantity": "the barrier to uniform reversal across the cation planes, in meV per formula unit", "methods_and_checks": ["DFT, from structures that the learned potential PET-MAD proposed. Each semilocal functional has its own relaxations, and any other method is a single point on those of r²SCAN+rVV10. A film is a bulk cell, strained from its own composition's stress-free polar phase. A barrier is its top over the starting state, so it leaves out the larger climb from any lower structure on the way. Barriers have no measured values. The nearest checks against measurements follow, for r²SCAN+rVV10. The steepest slope of a uniform reversal's energy against its polarisation, on the route where it's least, against the coercive fields along c of (111) HfO2 films with Ce, Y or Zr: 7.7 times as large on 5 values (mark 50%). This missed our marks. Films switch by nuclei and moving walls."], "members": [{"member": "Hf0.5Zr0.5O2", "note": "The polar phase isn't kept in r²SCAN.", "r²SCAN+rVV10": 172.9, "PBEsol": 169.2, "LDA": 164.8, "HSE06": 199.7}, {"member": "HfO2", "note": "The polar phase isn't kept in r²SCAN.", "r²SCAN+rVV10": 187.6, "PBEsol": 183.2, "LDA": 177.3, "HSE06": 212.4}, {"member": "ZrO2", "note": "No value, as the reversed state relaxed to a structure nearer to the tetragonal phase."}], "agreement": {"margin": 2.0, "all methods": {"on_each_member's_sign": {"agree": 2, "disagree": 0}, "on_each_pair's_order": {"agree": 1, "disagree": 0}}, "PBEsol against r²SCAN+rVV10": {"on_each_member's_sign": {"agree": 2, "disagree": 0}, "on_each_pair's_order": {"agree": 1, "disagree": 0}, "mean_difference": -4.05, "mean_absolute_difference_as_percent_of_the_mean_size": 2.2, "mean_absolute_difference_in_changes_between_members_as_percent_of_their_mean_size": 4.8}, "LDA against r²SCAN+rVV10": {"on_each_member's_sign": {"agree": 2, "disagree": 0}, "on_each_pair's_order": {"agree": 1, "disagree": 0}, "mean_difference": -9.2, "mean_absolute_difference_as_percent_of_the_mean_size": 5.1, "mean_absolute_difference_in_changes_between_members_as_percent_of_their_mean_size": 15.0}, "HSE06 against r²SCAN+rVV10": {"on_each_member's_sign": {"agree": 2, "disagree": 0}, "on_each_pair's_order": {"agree": 1, "disagree": 0}, "mean_difference": 25.8, "mean_absolute_difference_as_percent_of_the_mean_size": 14.3, "mean_absolute_difference_in_changes_between_members_as_percent_of_their_mean_size": 13.6}}}, {"quantity": "the barrier on the lowest free path found, in meV per formula unit", "methods_and_checks": ["DFT, from structures that the learned potential PET-MAD proposed. Each semilocal functional has its own relaxations, and any other method is a single point on those of r²SCAN+rVV10. A film is a bulk cell, strained from its own composition's stress-free polar phase. A barrier is its top over the starting state, so it leaves out the larger climb from any lower structure on the way. On a free path the rows of atoms needn't reverse in step, so its barrier depends on the cell's size. The main method is r²SCAN+rVV10. The other methods have only the saddle that is highest in the main one. Barriers have no measured values. The nearest checks against measurements follow, for r²SCAN+rVV10. The steepest slope of a uniform reversal's energy against its polarisation, on the route where it's least, against the coercive fields along c of (111) HfO2 films with Ce, Y or Zr: 7.7 times as large on 5 values (mark 50%). This missed our marks. Films switch by nuclei and moving walls."], "members": [{"member": "Hf0.5Zr0.5O2", "note": "The polar phase isn't kept in r²SCAN. Not every route had a reversed state to search towards. Its own record lists a doubt. In LDA no saddle was found near the free path's top, so it has no value there.", "r²SCAN+rVV10": 29.5, "PBEsol": 28.7, "HSE06": 28.0}, {"member": "HfO2", "note": "The polar phase isn't kept in r²SCAN. Not every route had a reversed state to search towards. Its own record lists a doubt. In LDA no saddle was found near the free path's top, so it has no value there.", "r²SCAN+rVV10": 36.1, "PBEsol": 34.1, "HSE06": 32.7}, {"member": "ZrO2", "note": "Not every route had a reversed state to search towards. Its own record lists a doubt. Of two searches for the stress-free polar phase, before any neutral vacancy was added, the less distorted cell was kept, which lay 15% of the way to another phase or variant. The other, at 28%, was 20 meV per formula unit lower in r²SCAN+rVV10.", "r²SCAN+rVV10": 15.4, "r²SCAN": 14.5, "PBEsol": 17.6, "LDA": 19.7, "HSE06": 14.5}], "agreement": {"margin": 2.0, "all methods": {"on_each_member's_sign": {"agree": 3, "disagree": 0}, "on_each_pair's_order": {"agree": 3, "disagree": 0}}, "PBEsol against r²SCAN+rVV10": {"on_each_member's_sign": {"agree": 3, "disagree": 0}, "on_each_pair's_order": {"agree": 3, "disagree": 0}, "mean_difference": -0.2, "mean_absolute_difference_as_percent_of_the_mean_size": 6.2, "mean_absolute_difference_in_changes_between_members_as_percent_of_their_mean_size": 20.3}, "HSE06 against r²SCAN+rVV10": {"on_each_member's_sign": {"agree": 3, "disagree": 0}, "on_each_pair's_order": {"agree": 3, "disagree": 0}, "mean_difference": -1.93, "mean_absolute_difference_as_percent_of_the_mean_size": 7.2, "mean_absolute_difference_in_changes_between_members_as_percent_of_their_mean_size": 12.1}}}, {"quantity": "the polarisation that reverses across the cation planes, in μC/cm²", "methods_and_checks": ["DFT, from structures that the learned potential PET-MAD proposed. Each semilocal functional has its own relaxations, and any other method is a single point on those of r²SCAN+rVV10. A film is a bulk cell, strained from its own composition's stress-free polar phase. The nearest checks against measurements follow, for r²SCAN+rVV10. The polarisation by the tetragonal route, against spontaneous ones inferred from Y-doped HfO2 films: 12% off on 3 values (mark 20%). This met our marks. That polarisation, against √3 times the remanent one of (111) HfO2 films with Ce, Y or Zr: 2.1 times as large on 5 values (mark 20%); the changes are 46% off; 2 of 2 go the right way. This missed our marks. A remanent value counts only the part of a film that is polar and switches."], "members": [{"member": "Hf0.5Zr0.5O2", "note": "The polar phase isn't kept in r²SCAN.", "r²SCAN+rVV10": 70.3, "PBEsol": 70.1, "LDA": 69.5}, {"member": "HfO2", "note": "The polar phase isn't kept in r²SCAN.", "r²SCAN+rVV10": 70.7, "PBEsol": 74.5, "LDA": 69.1}, {"member": "ZrO2", "note": "No value, as the reversed state relaxed to a structure nearer to the tetragonal phase."}], "agreement": {"margin": 0.3, "all methods": {"on_each_member's_sign": {"agree": 2, "disagree": 0}, "on_each_pair's_order": {"agree": 0, "disagree": 1}}, "PBEsol against r²SCAN+rVV10": {"on_each_member's_sign": {"agree": 2, "disagree": 0}, "on_each_pair's_order": {"agree": 1, "disagree": 0}, "mean_difference": 1.8, "mean_absolute_difference_as_percent_of_the_mean_size": 2.8, "mean_absolute_difference_in_changes_between_members_as_percent_of_their_mean_size": 1000.0}, "LDA against r²SCAN+rVV10": {"on_each_member's_sign": {"agree": 2, "disagree": 0}, "on_each_pair's_order": {"agree": 0, "disagree": 1}, "mean_difference": -1.2, "mean_absolute_difference_as_percent_of_the_mean_size": 1.7, "mean_absolute_difference_in_changes_between_members_as_percent_of_their_mean_size": 200.0}}}]}